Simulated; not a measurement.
{"series": "2 H, at the vacancy that O135 leaves in a stack of amorphous Al₂O₃ on amorphous InGa₃Zn₂O₈, and in stacks made from the same glass, by the channel's share of In among In and Ga", "what_changes": "the channel's share of In among In and Ga, and with it the glass's own bonds and built-in field, as it rearranged when its cations were replaced. So a change between members is partly an accident of this small cell, and needn't have the sign of the mean over a film", "about": "These values are gathered from the members' own records, and the series may have further members that aren't given here. A pair of members is compared in the methods that have both. The methods disagree on it if two put it in opposite orders, each by more than any stated margin, and it's otherwise too close to tell if one is within that margin. Signs are counted likewise. A percentage is null where the mean size is within the margin. Agreement between methods doesn't show that they're right.", "quantities": [{"quantity": "the binding energy against the free atoms or radicals, in eV, with the Fermi level at mid-gap in the material that each member names", "methods_and_checks": [{"for": ["25%: a vacancy of O, with amorphous InGa₃Zn₂O₈", "75%: a vacancy of O, with amorphous In₃GaZn₂O₈"], "about": "Plane-wave PAW DFT, with waves that fade out about a cutoff of 510 eV and end at 561, the one k-point (¼, ¼, ¼) and 0.01 eV of Gaussian smearing. The meta-GGA r²SCAN and the screened hybrid HSE06 each relaxed all the atoms, at a fixed lattice. The learned potential PET-MAD proposed the forms. Each defect is in its lowest held charge, and a group such as OH is whole unless a note says otherwise. A layer's band edges are calculated apart, in the same functional on a k-mesh, and lined up by the potential at its inner atoms. They are the bulk material's, and lack a thin layer's confinement, though a monolayer's are those of the lone sheet. A crystal's have r²SCAN's shift from spin–orbit coupling, which nothing else has, and a glass's lie in the tails of its bands. Against 10 measured activation energies of H₂'s reaction with dangling bonds and of the H's loss, with zero-point terms, HSE06 was 0.35 eV off on average (16% of their size). That missed our marks, but beat predicting no change between like cases. The others' mean misses were: HISS 0.36 eV (17%), r²SCAN 0.39 eV (18%). At the Si and Ge of a channel, its barriers counted from H₂ in the gas were on average 0.33 eV too low (21%), and its energies to free an H atom 0.48 eV too high (18%). Some of the measured barriers count from H₂ dissolved in the oxide, which could move that first error by 0.1 eV (6%) either way. Those are all in Si, SiGe, SiC or SiO₂, and no other material's, passivant's or step's energy was checked. r²SCAN's anharmonic X–H stretches were on average 2.6% from 12 measured ones, some of them on free surfaces. That failed our check, as it did no better between like cases than predicting no change. Against 10 measured levels of dangling bonds at Si and SiC under SiO₂, HSE06 was 0.58 eV off on average (28% of the gap). That failed our check, as it did no better between like cases than predicting no change. On Si its +1/0 levels were on average 0.31 eV too low (28%), and its 0/−1 levels 0.13 eV too high (12%). On SiC those of a C adatom over a second-layer C, which may not be the measured centre, were 2.01 eV too high (62%). Against 46 measured levels of main-group defects in bulk crystals, placed in the middle of such stacks' channels, HSE06 gave a value for 43, and was 0.13 eV off on average (7% of the gap). That missed our marks, but beat predicting no change between like cases. Against 24 measured levels of transition metals placed likewise, HSE06 was 0.18 eV off on average (13% of the gap). That passed our check. Against 9 measured levels in insulators, which are less surely assigned, HSE06 gave a value for 7, and was 0.54 eV off on average (8% of the insulator's calculated gap), mostly too low. That missed our marks, but beat predicting no change between like cases. Against 36 measured valence offsets at insulators, HSE06 was 0.73 eV off on average (36% of their size), mostly too low. That missed our marks, but beat predicting no change between like cases. HSE06's isotropic hyperfine couplings were a median of 22% from 9 measured ones. That missed our marks, but beat predicting no change between like cases."}, {"for": ["50%: a vacancy of O, with amorphous InGaZnO₄"], "about": "Plane-wave PAW DFT, with waves that fade out about a cutoff of 510 eV and end at 561, the one k-point (¼, ¼, ¼) and 0.01 eV of Gaussian smearing. The meta-GGA r²SCAN and the screened hybrid HSE06 each relaxed all the atoms, at a fixed lattice. The learned potential PET-MAD proposed the forms. Each defect is in its lowest held charge, and a group such as OH is whole unless a note says otherwise. A layer's band edges are calculated apart, in the same functional on a k-mesh, and lined up by the potential at its inner atoms. They are the bulk material's, and lack a thin layer's confinement, though a monolayer's are those of the lone sheet. A crystal's have r²SCAN's shift from spin–orbit coupling, which nothing else has, and a glass's lie in the tails of its bands. Against 10 measured activation energies of H₂'s reaction with dangling bonds and of the H's loss, with zero-point terms, HSE06 was 0.35 eV off on average (16% of their size). That missed our marks, but beat predicting no change between like cases. The others' mean misses were: HISS 0.36 eV (17%), r²SCAN 0.39 eV (18%). At the Si and Ge of a channel, its barriers counted from H₂ in the gas were on average 0.33 eV too low (21%), and its energies to free an H atom 0.48 eV too high (18%). Some of the measured barriers count from H₂ dissolved in the oxide, which could move that first error by 0.1 eV (6%) either way. Those are all in Si, SiGe, SiC or SiO₂, and no other material's, passivant's or step's energy was checked. r²SCAN's anharmonic X–H stretches were on average 2.6% from 12 measured ones, some of them on free surfaces. That failed our check, as it did no better between like cases than predicting no change. Against 10 measured levels of dangling bonds at Si and SiC under SiO₂, HSE06 was 0.58 eV off on average (28% of the gap). That failed our check, as it did no better between like cases than predicting no change. On Si its +1/0 levels were on average 0.31 eV too low (28%), and its 0/−1 levels 0.13 eV too high (12%). On SiC those of a C adatom over a second-layer C, which may not be the measured centre, were 2.01 eV too high (62%). Against 46 measured levels of main-group defects in bulk crystals, placed in the middle of such stacks' channels, HSE06 gave a value for 43, and was 0.13 eV off on average (7% of the gap). That missed our marks, but beat predicting no change between like cases. Against 24 measured levels of transition metals placed likewise, HSE06 was 0.18 eV off on average (13% of the gap). That passed our check. Against 9 measured levels in insulators, which are less surely assigned, HSE06 gave a value for 7, and was 0.54 eV off on average (8% of the insulator's calculated gap), mostly too low. That missed our marks, but beat predicting no change between like cases. Against 36 measured valence offsets at insulators, HSE06 was 0.73 eV off on average (36% of their size), mostly too low. That missed our marks, but beat predicting no change between like cases. HSE06's isotropic hyperfine couplings were a median of 22% from 9 measured ones. That missed our marks, but beat predicting no change between like cases. For amorphous Al₂O₃ on amorphous InGaZnO₄, the HSE06 barrier for holes from amorphous InGaZnO₄ into amorphous Al₂O₃, as a mean over its interfaces, is 1.21 eV (127%) under one laboratory's measurement, and has the opposite sign, so which side's band edge is the higher is probably wrong here."}], "members": [{"member": "25%: a vacancy of O, with amorphous InGa₃Zn₂O₈", "note": "At mid-gap HSE06 has the charge +2 when bare, and +4 with the passivant. In HSE06's charge +4 the passivant has left the vacancy's neighbours, and bonds only to O247 and O208. That charge's energies and levels are those of the open vacancy with the passivant beside it.", "HSE06": 7.32, "HISS": 7.63, "r²SCAN": 6.75}, {"member": "50%: a vacancy of O, with amorphous InGaZnO₄", "note": "At mid-gap HSE06 has the charge +2 when bare, and +4 with the passivant. In HSE06's charge +4 the passivant has left the vacancy's neighbours, and bonds only to O93 and O236. That charge's energies and levels are those of the open vacancy with the passivant beside it.", "HSE06": 7.9, "HISS": 8.25, "r²SCAN": 7.28}, {"member": "75%: a vacancy of O, with amorphous In₃GaZn₂O₈", "note": "At mid-gap HSE06 has the charge +2 when bare, and +4 with the passivant. In HSE06's charge +4 the passivant has left the vacancy's neighbours, and bonds only to O73 and O121. That charge's energies and levels are those of the open vacancy with the passivant beside it. Bare: In charge +2 the atoms ended in different forms in HSE06 and r²SCAN, so part of their difference is one of structure. With the passivant: In charge +4 the atoms ended in different forms in HSE06 and r²SCAN, so part of their difference is one of structure. With the passivant: In HSE06's charge +4 the stack has rebonded well beyond the defect, and an atom over 5 Å away has moved by over 1 Å. Its energy and levels include that rearrangement.", "r²SCAN": 6.21}]}, {"quantity": "the energy that passivation takes up, in eV, with atoms exchanged with their elements and the Fermi level at mid-gap in the material that each member names", "methods_and_checks": [{"for": ["25%: a vacancy of O, with amorphous InGa₃Zn₂O₈", "75%: a vacancy of O, with amorphous In₃GaZn₂O₈"], "about": "Plane-wave PAW DFT, with waves that fade out about a cutoff of 510 eV and end at 561, the one k-point (¼, ¼, ¼) and 0.01 eV of Gaussian smearing. The meta-GGA r²SCAN and the screened hybrid HSE06 each relaxed all the atoms, at a fixed lattice. The learned potential PET-MAD proposed the forms. Each defect is in its lowest held charge, and a group such as OH is whole unless a note says otherwise. A layer's band edges are calculated apart, in the same functional on a k-mesh, and lined up by the potential at its inner atoms. They are the bulk material's, and lack a thin layer's confinement, though a monolayer's are those of the lone sheet. A crystal's have r²SCAN's shift from spin–orbit coupling, which nothing else has, and a glass's lie in the tails of its bands. Against 10 measured activation energies of H₂'s reaction with dangling bonds and of the H's loss, with zero-point terms, HSE06 was 0.35 eV off on average (16% of their size). That missed our marks, but beat predicting no change between like cases. The others' mean misses were: HISS 0.36 eV (17%), r²SCAN 0.39 eV (18%). At the Si and Ge of a channel, its barriers counted from H₂ in the gas were on average 0.33 eV too low (21%), and its energies to free an H atom 0.48 eV too high (18%). Some of the measured barriers count from H₂ dissolved in the oxide, which could move that first error by 0.1 eV (6%) either way. Those are all in Si, SiGe, SiC or SiO₂, and no other material's, passivant's or step's energy was checked. r²SCAN's anharmonic X–H stretches were on average 2.6% from 12 measured ones, some of them on free surfaces. That failed our check, as it did no better between like cases than predicting no change. Against 10 measured levels of dangling bonds at Si and SiC under SiO₂, HSE06 was 0.58 eV off on average (28% of the gap). That failed our check, as it did no better between like cases than predicting no change. On Si its +1/0 levels were on average 0.31 eV too low (28%), and its 0/−1 levels 0.13 eV too high (12%). On SiC those of a C adatom over a second-layer C, which may not be the measured centre, were 2.01 eV too high (62%). Against 46 measured levels of main-group defects in bulk crystals, placed in the middle of such stacks' channels, HSE06 gave a value for 43, and was 0.13 eV off on average (7% of the gap). That missed our marks, but beat predicting no change between like cases. Against 24 measured levels of transition metals placed likewise, HSE06 was 0.18 eV off on average (13% of the gap). That passed our check. Against 9 measured levels in insulators, which are less surely assigned, HSE06 gave a value for 7, and was 0.54 eV off on average (8% of the insulator's calculated gap), mostly too low. That missed our marks, but beat predicting no change between like cases. Against 36 measured valence offsets at insulators, HSE06 was 0.73 eV off on average (36% of their size), mostly too low. That missed our marks, but beat predicting no change between like cases. HSE06's isotropic hyperfine couplings were a median of 22% from 9 measured ones. That missed our marks, but beat predicting no change between like cases."}, {"for": ["50%: a vacancy of O, with amorphous InGaZnO₄"], "about": "Plane-wave PAW DFT, with waves that fade out about a cutoff of 510 eV and end at 561, the one k-point (¼, ¼, ¼) and 0.01 eV of Gaussian smearing. The meta-GGA r²SCAN and the screened hybrid HSE06 each relaxed all the atoms, at a fixed lattice. The learned potential PET-MAD proposed the forms. Each defect is in its lowest held charge, and a group such as OH is whole unless a note says otherwise. A layer's band edges are calculated apart, in the same functional on a k-mesh, and lined up by the potential at its inner atoms. They are the bulk material's, and lack a thin layer's confinement, though a monolayer's are those of the lone sheet. A crystal's have r²SCAN's shift from spin–orbit coupling, which nothing else has, and a glass's lie in the tails of its bands. Against 10 measured activation energies of H₂'s reaction with dangling bonds and of the H's loss, with zero-point terms, HSE06 was 0.35 eV off on average (16% of their size). That missed our marks, but beat predicting no change between like cases. The others' mean misses were: HISS 0.36 eV (17%), r²SCAN 0.39 eV (18%). At the Si and Ge of a channel, its barriers counted from H₂ in the gas were on average 0.33 eV too low (21%), and its energies to free an H atom 0.48 eV too high (18%). Some of the measured barriers count from H₂ dissolved in the oxide, which could move that first error by 0.1 eV (6%) either way. Those are all in Si, SiGe, SiC or SiO₂, and no other material's, passivant's or step's energy was checked. r²SCAN's anharmonic X–H stretches were on average 2.6% from 12 measured ones, some of them on free surfaces. That failed our check, as it did no better between like cases than predicting no change. Against 10 measured levels of dangling bonds at Si and SiC under SiO₂, HSE06 was 0.58 eV off on average (28% of the gap). That failed our check, as it did no better between like cases than predicting no change. On Si its +1/0 levels were on average 0.31 eV too low (28%), and its 0/−1 levels 0.13 eV too high (12%). On SiC those of a C adatom over a second-layer C, which may not be the measured centre, were 2.01 eV too high (62%). Against 46 measured levels of main-group defects in bulk crystals, placed in the middle of such stacks' channels, HSE06 gave a value for 43, and was 0.13 eV off on average (7% of the gap). That missed our marks, but beat predicting no change between like cases. Against 24 measured levels of transition metals placed likewise, HSE06 was 0.18 eV off on average (13% of the gap). That passed our check. Against 9 measured levels in insulators, which are less surely assigned, HSE06 gave a value for 7, and was 0.54 eV off on average (8% of the insulator's calculated gap), mostly too low. That missed our marks, but beat predicting no change between like cases. Against 36 measured valence offsets at insulators, HSE06 was 0.73 eV off on average (36% of their size), mostly too low. That missed our marks, but beat predicting no change between like cases. HSE06's isotropic hyperfine couplings were a median of 22% from 9 measured ones. That missed our marks, but beat predicting no change between like cases. For amorphous Al₂O₃ on amorphous InGaZnO₄, the HSE06 barrier for holes from amorphous InGaZnO₄ into amorphous Al₂O₃, as a mean over its interfaces, is 1.21 eV (127%) under one laboratory's measurement, and has the opposite sign, so which side's band edge is the higher is probably wrong here."}], "members": [{"member": "25%: a vacancy of O, with amorphous InGa₃Zn₂O₈", "note": "At mid-gap HSE06 has the charge +2 when bare, and +4 with the passivant. In HSE06's charge +4 the passivant has left the vacancy's neighbours, and bonds only to O247 and O208. That charge's energies and levels are those of the open vacancy with the passivant beside it.", "HSE06": -2.79, "HISS": -3.1, "r²SCAN": -2.08}, {"member": "50%: a vacancy of O, with amorphous InGaZnO₄", "note": "At mid-gap HSE06 has the charge +2 when bare, and +4 with the passivant. In HSE06's charge +4 the passivant has left the vacancy's neighbours, and bonds only to O93 and O236. That charge's energies and levels are those of the open vacancy with the passivant beside it.", "HSE06": -3.37, "HISS": -3.72, "r²SCAN": -2.61}, {"member": "75%: a vacancy of O, with amorphous In₃GaZn₂O₈", "note": "At mid-gap HSE06 has the charge +2 when bare, and +4 with the passivant. In HSE06's charge +4 the passivant has left the vacancy's neighbours, and bonds only to O73 and O121. That charge's energies and levels are those of the open vacancy with the passivant beside it. Bare: In charge +2 the atoms ended in different forms in HSE06 and r²SCAN, so part of their difference is one of structure. With the passivant: In charge +4 the atoms ended in different forms in HSE06 and r²SCAN, so part of their difference is one of structure. With the passivant: In HSE06's charge +4 the stack has rebonded well beyond the defect, and an atom over 5 Å away has moved by over 1 Å. Its energy and levels include that rearrangement.", "r²SCAN": -1.54}]}, {"quantity": "the level +4/+2 with the passivant, in eV over the valence edge of the material that each member names", "methods_and_checks": [{"for": ["25%: a vacancy of O, with amorphous InGa₃Zn₂O₈", "75%: a vacancy of O, with amorphous In₃GaZn₂O₈"], "about": "Plane-wave PAW DFT, with waves that fade out about a cutoff of 510 eV and end at 561, the one k-point (¼, ¼, ¼) and 0.01 eV of Gaussian smearing. The meta-GGA r²SCAN and the screened hybrid HSE06 each relaxed all the atoms, at a fixed lattice. The learned potential PET-MAD proposed the forms. Each defect is in its lowest held charge, and a group such as OH is whole unless a note says otherwise. A layer's band edges are calculated apart, in the same functional on a k-mesh, and lined up by the potential at its inner atoms. They are the bulk material's, and lack a thin layer's confinement, though a monolayer's are those of the lone sheet. A crystal's have r²SCAN's shift from spin–orbit coupling, which nothing else has, and a glass's lie in the tails of its bands. Against 10 measured activation energies of H₂'s reaction with dangling bonds and of the H's loss, with zero-point terms, HSE06 was 0.35 eV off on average (16% of their size). That missed our marks, but beat predicting no change between like cases. The others' mean misses were: HISS 0.36 eV (17%), r²SCAN 0.39 eV (18%). At the Si and Ge of a channel, its barriers counted from H₂ in the gas were on average 0.33 eV too low (21%), and its energies to free an H atom 0.48 eV too high (18%). Some of the measured barriers count from H₂ dissolved in the oxide, which could move that first error by 0.1 eV (6%) either way. Those are all in Si, SiGe, SiC or SiO₂, and no other material's, passivant's or step's energy was checked. r²SCAN's anharmonic X–H stretches were on average 2.6% from 12 measured ones, some of them on free surfaces. That failed our check, as it did no better between like cases than predicting no change. Against 10 measured levels of dangling bonds at Si and SiC under SiO₂, HSE06 was 0.58 eV off on average (28% of the gap). That failed our check, as it did no better between like cases than predicting no change. On Si its +1/0 levels were on average 0.31 eV too low (28%), and its 0/−1 levels 0.13 eV too high (12%). On SiC those of a C adatom over a second-layer C, which may not be the measured centre, were 2.01 eV too high (62%). Against 46 measured levels of main-group defects in bulk crystals, placed in the middle of such stacks' channels, HSE06 gave a value for 43, and was 0.13 eV off on average (7% of the gap). That missed our marks, but beat predicting no change between like cases. Against 24 measured levels of transition metals placed likewise, HSE06 was 0.18 eV off on average (13% of the gap). That passed our check. Against 9 measured levels in insulators, which are less surely assigned, HSE06 gave a value for 7, and was 0.54 eV off on average (8% of the insulator's calculated gap), mostly too low. That missed our marks, but beat predicting no change between like cases. Against 36 measured valence offsets at insulators, HSE06 was 0.73 eV off on average (36% of their size), mostly too low. That missed our marks, but beat predicting no change between like cases. HSE06's isotropic hyperfine couplings were a median of 22% from 9 measured ones. That missed our marks, but beat predicting no change between like cases."}, {"for": ["50%: a vacancy of O, with amorphous InGaZnO₄"], "about": "Plane-wave PAW DFT, with waves that fade out about a cutoff of 510 eV and end at 561, the one k-point (¼, ¼, ¼) and 0.01 eV of Gaussian smearing. The meta-GGA r²SCAN and the screened hybrid HSE06 each relaxed all the atoms, at a fixed lattice. The learned potential PET-MAD proposed the forms. Each defect is in its lowest held charge, and a group such as OH is whole unless a note says otherwise. A layer's band edges are calculated apart, in the same functional on a k-mesh, and lined up by the potential at its inner atoms. They are the bulk material's, and lack a thin layer's confinement, though a monolayer's are those of the lone sheet. A crystal's have r²SCAN's shift from spin–orbit coupling, which nothing else has, and a glass's lie in the tails of its bands. Against 10 measured activation energies of H₂'s reaction with dangling bonds and of the H's loss, with zero-point terms, HSE06 was 0.35 eV off on average (16% of their size). That missed our marks, but beat predicting no change between like cases. The others' mean misses were: HISS 0.36 eV (17%), r²SCAN 0.39 eV (18%). At the Si and Ge of a channel, its barriers counted from H₂ in the gas were on average 0.33 eV too low (21%), and its energies to free an H atom 0.48 eV too high (18%). Some of the measured barriers count from H₂ dissolved in the oxide, which could move that first error by 0.1 eV (6%) either way. Those are all in Si, SiGe, SiC or SiO₂, and no other material's, passivant's or step's energy was checked. r²SCAN's anharmonic X–H stretches were on average 2.6% from 12 measured ones, some of them on free surfaces. That failed our check, as it did no better between like cases than predicting no change. Against 10 measured levels of dangling bonds at Si and SiC under SiO₂, HSE06 was 0.58 eV off on average (28% of the gap). That failed our check, as it did no better between like cases than predicting no change. On Si its +1/0 levels were on average 0.31 eV too low (28%), and its 0/−1 levels 0.13 eV too high (12%). On SiC those of a C adatom over a second-layer C, which may not be the measured centre, were 2.01 eV too high (62%). Against 46 measured levels of main-group defects in bulk crystals, placed in the middle of such stacks' channels, HSE06 gave a value for 43, and was 0.13 eV off on average (7% of the gap). That missed our marks, but beat predicting no change between like cases. Against 24 measured levels of transition metals placed likewise, HSE06 was 0.18 eV off on average (13% of the gap). That passed our check. Against 9 measured levels in insulators, which are less surely assigned, HSE06 gave a value for 7, and was 0.54 eV off on average (8% of the insulator's calculated gap), mostly too low. That missed our marks, but beat predicting no change between like cases. Against 36 measured valence offsets at insulators, HSE06 was 0.73 eV off on average (36% of their size), mostly too low. That missed our marks, but beat predicting no change between like cases. HSE06's isotropic hyperfine couplings were a median of 22% from 9 measured ones. That missed our marks, but beat predicting no change between like cases. For amorphous Al₂O₃ on amorphous InGaZnO₄, the HSE06 barrier for holes from amorphous InGaZnO₄ into amorphous Al₂O₃, as a mean over its interfaces, is 1.21 eV (127%) under one laboratory's measurement, and has the opposite sign, so which side's band edge is the higher is probably wrong here."}], "members": [{"member": "25%: a vacancy of O, with amorphous InGa₃Zn₂O₈", "note": "In HSE06's charge +4 the passivant has left the vacancy's neighbours, and bonds only to O247 and O208. That charge's energies and levels are those of the open vacancy with the passivant beside it.", "HSE06": 2.68, "HISS": 3.28, "TASK": 1.75, "r²SCAN": 1.72}, {"member": "50%: a vacancy of O, with amorphous InGaZnO₄", "note": "In HSE06's charge +4 the passivant has left the vacancy's neighbours, and bonds only to O93 and O236. That charge's energies and levels are those of the open vacancy with the passivant beside it.", "HSE06": 2.39, "HISS": 2.96, "TASK": 1.41, "r²SCAN": 1.45}, {"member": "75%: a vacancy of O, with amorphous In₃GaZn₂O₈", "note": "In HSE06's charge +4 the passivant has left the vacancy's neighbours, and bonds only to O73 and O121. That charge's energies and levels are those of the open vacancy with the passivant beside it. Bare: In charge +2 the atoms ended in different forms in HSE06 and r²SCAN, so part of their difference is one of structure. With the passivant: In charge +4 the atoms ended in different forms in HSE06 and r²SCAN, so part of their difference is one of structure. With the passivant: In HSE06's charge +4 the stack has rebonded well beyond the defect, and an atom over 5 Å away has moved by over 1 Å. Its energy and levels include that rearrangement.", "r²SCAN": 0.66}]}, {"quantity": "the level +2/0 with the passivant, in eV over the valence edge of the material that each member names", "methods_and_checks": [{"for": ["50%: a vacancy of O, with amorphous InGaZnO₄"], "about": "Plane-wave PAW DFT, with waves that fade out about a cutoff of 510 eV and end at 561, the one k-point (¼, ¼, ¼) and 0.01 eV of Gaussian smearing. The meta-GGA r²SCAN and the screened hybrid HSE06 each relaxed all the atoms, at a fixed lattice. The learned potential PET-MAD proposed the forms. Each defect is in its lowest held charge, and a group such as OH is whole unless a note says otherwise. A layer's band edges are calculated apart, in the same functional on a k-mesh, and lined up by the potential at its inner atoms. They are the bulk material's, and lack a thin layer's confinement, though a monolayer's are those of the lone sheet. A crystal's have r²SCAN's shift from spin–orbit coupling, which nothing else has, and a glass's lie in the tails of its bands. Against 10 measured activation energies of H₂'s reaction with dangling bonds and of the H's loss, with zero-point terms, HSE06 was 0.35 eV off on average (16% of their size). That missed our marks, but beat predicting no change between like cases. The others' mean misses were: HISS 0.36 eV (17%), r²SCAN 0.39 eV (18%). At the Si and Ge of a channel, its barriers counted from H₂ in the gas were on average 0.33 eV too low (21%), and its energies to free an H atom 0.48 eV too high (18%). Some of the measured barriers count from H₂ dissolved in the oxide, which could move that first error by 0.1 eV (6%) either way. Those are all in Si, SiGe, SiC or SiO₂, and no other material's, passivant's or step's energy was checked. r²SCAN's anharmonic X–H stretches were on average 2.6% from 12 measured ones, some of them on free surfaces. That failed our check, as it did no better between like cases than predicting no change. Against 10 measured levels of dangling bonds at Si and SiC under SiO₂, HSE06 was 0.58 eV off on average (28% of the gap). That failed our check, as it did no better between like cases than predicting no change. On Si its +1/0 levels were on average 0.31 eV too low (28%), and its 0/−1 levels 0.13 eV too high (12%). On SiC those of a C adatom over a second-layer C, which may not be the measured centre, were 2.01 eV too high (62%). Against 46 measured levels of main-group defects in bulk crystals, placed in the middle of such stacks' channels, HSE06 gave a value for 43, and was 0.13 eV off on average (7% of the gap). That missed our marks, but beat predicting no change between like cases. Against 24 measured levels of transition metals placed likewise, HSE06 was 0.18 eV off on average (13% of the gap). That passed our check. Against 9 measured levels in insulators, which are less surely assigned, HSE06 gave a value for 7, and was 0.54 eV off on average (8% of the insulator's calculated gap), mostly too low. That missed our marks, but beat predicting no change between like cases. Against 36 measured valence offsets at insulators, HSE06 was 0.73 eV off on average (36% of their size), mostly too low. That missed our marks, but beat predicting no change between like cases. HSE06's isotropic hyperfine couplings were a median of 22% from 9 measured ones. That missed our marks, but beat predicting no change between like cases. For amorphous Al₂O₃ on amorphous InGaZnO₄, the HSE06 barrier for holes from amorphous InGaZnO₄ into amorphous Al₂O₃, as a mean over its interfaces, is 1.21 eV (127%) under one laboratory's measurement, and has the opposite sign, so which side's band edge is the higher is probably wrong here."}, {"for": ["75%: a vacancy of O, with amorphous In₃GaZn₂O₈"], "about": "Plane-wave PAW DFT, with waves that fade out about a cutoff of 510 eV and end at 561, the one k-point (¼, ¼, ¼) and 0.01 eV of Gaussian smearing. The meta-GGA r²SCAN and the screened hybrid HSE06 each relaxed all the atoms, at a fixed lattice. The learned potential PET-MAD proposed the forms. Each defect is in its lowest held charge, and a group such as OH is whole unless a note says otherwise. A layer's band edges are calculated apart, in the same functional on a k-mesh, and lined up by the potential at its inner atoms. They are the bulk material's, and lack a thin layer's confinement, though a monolayer's are those of the lone sheet. A crystal's have r²SCAN's shift from spin–orbit coupling, which nothing else has, and a glass's lie in the tails of its bands. Against 10 measured activation energies of H₂'s reaction with dangling bonds and of the H's loss, with zero-point terms, HSE06 was 0.35 eV off on average (16% of their size). That missed our marks, but beat predicting no change between like cases. The others' mean misses were: HISS 0.36 eV (17%), r²SCAN 0.39 eV (18%). At the Si and Ge of a channel, its barriers counted from H₂ in the gas were on average 0.33 eV too low (21%), and its energies to free an H atom 0.48 eV too high (18%). Some of the measured barriers count from H₂ dissolved in the oxide, which could move that first error by 0.1 eV (6%) either way. Those are all in Si, SiGe, SiC or SiO₂, and no other material's, passivant's or step's energy was checked. r²SCAN's anharmonic X–H stretches were on average 2.6% from 12 measured ones, some of them on free surfaces. That failed our check, as it did no better between like cases than predicting no change. Against 10 measured levels of dangling bonds at Si and SiC under SiO₂, HSE06 was 0.58 eV off on average (28% of the gap). That failed our check, as it did no better between like cases than predicting no change. On Si its +1/0 levels were on average 0.31 eV too low (28%), and its 0/−1 levels 0.13 eV too high (12%). On SiC those of a C adatom over a second-layer C, which may not be the measured centre, were 2.01 eV too high (62%). Against 46 measured levels of main-group defects in bulk crystals, placed in the middle of such stacks' channels, HSE06 gave a value for 43, and was 0.13 eV off on average (7% of the gap). That missed our marks, but beat predicting no change between like cases. Against 24 measured levels of transition metals placed likewise, HSE06 was 0.18 eV off on average (13% of the gap). That passed our check. Against 9 measured levels in insulators, which are less surely assigned, HSE06 gave a value for 7, and was 0.54 eV off on average (8% of the insulator's calculated gap), mostly too low. That missed our marks, but beat predicting no change between like cases. Against 36 measured valence offsets at insulators, HSE06 was 0.73 eV off on average (36% of their size), mostly too low. That missed our marks, but beat predicting no change between like cases. HSE06's isotropic hyperfine couplings were a median of 22% from 9 measured ones. That missed our marks, but beat predicting no change between like cases."}], "members": [{"member": "50%: a vacancy of O, with amorphous InGaZnO₄", "note": "In HSE06's charge +4 the passivant has left the vacancy's neighbours, and bonds only to O93 and O236. That charge's energies and levels are those of the open vacancy with the passivant beside it.", "HSE06": 3.25, "HISS": 3.86, "TASK": 2.33, "r²SCAN": 2.3}, {"member": "75%: a vacancy of O, with amorphous In₃GaZn₂O₈", "note": "In HSE06's charge +4 the passivant has left the vacancy's neighbours, and bonds only to O73 and O121. That charge's energies and levels are those of the open vacancy with the passivant beside it. Bare: In charge +2 the atoms ended in different forms in HSE06 and r²SCAN, so part of their difference is one of structure. With the passivant: In charge +4 the atoms ended in different forms in HSE06 and r²SCAN, so part of their difference is one of structure. With the passivant: In HSE06's charge +4 the stack has rebonded well beyond the defect, and an atom over 5 Å away has moved by over 1 Å. Its energy and levels include that rearrangement.", "HSE06": 2.88, "HISS": 3.44, "TASK": 2.05, "r²SCAN": 1.97}], "agreement": {"margin": 0.05, "HISS against HSE06": {"on_each_member's_sign": {"agree": 2, "disagree": 0}, "on_each_pair's_order": {"agree": 1, "disagree": 0}, "mean_difference": 0.585, "mean_absolute_difference_as_percent_of_the_mean_size": 19.1, "mean_absolute_difference_in_changes_between_members_as_percent_of_their_mean_size": 13.5}, "TASK against HSE06": {"on_each_member's_sign": {"agree": 2, "disagree": 0}, "on_each_pair's_order": {"agree": 1, "disagree": 0}, "mean_difference": -0.875, "mean_absolute_difference_as_percent_of_the_mean_size": 28.5, "mean_absolute_difference_in_changes_between_members_as_percent_of_their_mean_size": 24.3}, "r²SCAN against HSE06": {"on_each_member's_sign": {"agree": 2, "disagree": 0}, "on_each_pair's_order": {"agree": 1, "disagree": 0}, "mean_difference": -0.93, "mean_absolute_difference_as_percent_of_the_mean_size": 30.3, "mean_absolute_difference_in_changes_between_members_as_percent_of_their_mean_size": 10.8}}}]}